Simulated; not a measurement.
{"formula": "Ce3Pt3InSn2", "space_group": "Amm2", "property": "electric field gradients and quadrupole couplings", "method": {"name": "r²SCAN", "program": "dft", "known_error": "These runs use the DFT code's usual PAW data, as the ground state did."}, "notes": ["The gradients are for atoms at rest. Vzz is the tensor's principal value of largest size. A coupling is the size of eQVzz/h, for the isotope's tabulated quadrupole moment Q (Stone, IAEA, INDC(NDS)-0833, 2021). A site's number counts its element's sites in the structure's order.", "Spin–orbit coupling is left out, which can move the gradients at and beside Ce, Pt, In and Sn. In our tests it moved some heavy elements' by next to nothing, and Bi's in Bi₂Se₃ by over half.", "The gradients are those of the magnetic state, whose order, uneven filling of the orbitals or slight distortion can give a site a gradient or an asymmetry that the structure's symmetry forbids. Where it makes a site's atoms differ, the largest is given. An NQR line leaves out the hyperfine field of that order, which would split it.", "The remaining notes are on the crystal's structure and ground state.", "r²SCAN leaves the 4f electron of trivalent Ce at the Fermi level, which can make an insulator a metal. A partly filled 4f shell has several states in r²SCAN, and a calculation can end in one that is up to 0.1 eV per atom above the lowest.", "r²SCAN can give a metal moments that are too large, or that the real one lacks, and can choose the wrong order."], "caution": "Some of these results are doubtful; see the notes after them.", "structure": {"cell": {"a": 4.156, "b": 13.166, "c": 7.608}, "sites": [["Ce", "2a", 0, 0, 0], ["Ce", "4d", 0, 0.2069, 0.375], ["Pt", "2a", 0, 0, 0.5884], ["Pt", "4e", 0.5, 0.1664, 0.0827], ["In", "2b", 0.5, 0, 0.3339], ["Sn", "4e", 0.5, 0.1248, 0.7062]], "relaxed_in": "r²SCAN", "starting_structure": "a calculated one from the Open Quantum Materials Database"}, "values": {"sites": {"Ce1": {"Vzz_1e21_V_per_m2": null}, "Ce2": {"Vzz_1e21_V_per_m2": null}, "Pt1": {"Vzz_1e21_V_per_m2": -3.82, "asymmetry": 0.5, "Vzz_axis": "along c (towards a neighbouring Ce)"}, "Pt2": {"Vzz_1e21_V_per_m2": 46.3, "asymmetry": 0.09, "Vzz_axis": "along a"}, "In": {"Vzz_1e21_V_per_m2": 4.38, "asymmetry": 0.15, "isotope": "115In", "quadrupole_coupling_size_MHz": 81.9, "highest_NQR_line_MHz": 13.6}, "Sn": {"Vzz_1e21_V_per_m2": 9.57, "asymmetry": 0.42}}}, "ground_state": {"method": "r²SCAN", "program": "dft", "energy_above_hull_meV_per_atom": 0, "magnetic_order": "antiferromagnetic", "kind_of_order_is_decided_in_this_method": false}, "notes_on_the_results": {"notes": ["In 10²¹ V/m², Vzz comes out as −5.18 (asymmetry 0.27) at Ce1 and −5.43 (asymmetry 0.19) at Ce2. That isn't given as a value, since the f shell may be partly filled, and this calculation can't be relied on for which of its orbitals are filled.", "By Löwdin's projections in the DFT code, Pt1's d orbitals hold 8.96 electrons, and dxy + dx²−y² − (dxz + dyz)/2 − dz² is −0.07, with z along the axis of Vzz; Pt2's d orbitals hold 8.98 electrons, and dxy + dx²−y² − (dxz + dyz)/2 − dz² is +0.03, with z along the axis of Vzz. These counts move charge from anions to cations, so they compare only between sites with like neighbours, and to about 0.03 electron. A positive imbalance makes Vzz more positive, but uneven p orbitals, which aren't counted, often outweigh it.", "The gradient at Pt1 and Pt2 is what is left of large parts that cancel.", "At In and Sn, a coarser mesh of k-points may change the gradient by up to a quarter, or by 0.04 × 10²¹ V/m² where it is small.", "We haven't compared a gradient at Pt1 and Pt2 with measurement, so the known error doesn't cover it.", "The remaining notes are on the crystal's structure and ground state.", "The magnetic order is undecided, since the lowest states are too close to rank with confidence.", "Spin–orbit coupling takes the ground state's density of states at the Fermi level from 0.79 to 0.99 per eV per atom. So large a change may come from a sharp peak, and is then unreliable."]}, "run_times": {"this_property": ["r²SCAN single point with electric field gradients (18 atoms, 480 k-points, spin-polarised): 6.4 min on 16 vCPUs (Intel Xeon).", "r²SCAN single point with electric field gradients on a coarser k-mesh as a check (18 atoms, 240 k-points, spin-polarised): 5.5 min on 16 vCPUs (Intel Xeon).", "r²SCAN single point (18 atoms, 240 k-points, spin-polarised): 6.5 min on 16 vCPUs (Intel Xeon).", "Together these used 4.9 vCPU-hours."]}}